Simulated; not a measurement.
{"formula": "PtVO4", "space_group": "I4_1md", "property": "relaxed structure and formation energy", "method": {"name": "r²SCAN", "program": "our DFT code", "known_error": "On oxides and halides in our tests, it missed measured formation enthalpies by 0.07 eV per atom and volumes by 1% on average. Its competing phases and elements may have used any of our builds. Put on one zero, their energies agreed within 0.13 meV per atom in nine of ten, but about one magnetic run in fifty ended in another state."}, "notes": ["A learned potential took the relaxation's first steps, and DFT finished it. No distortion of lower symmetry was looked for, except any that an order of spins or orbitals brings, so the crystal may be unstable against one.", "The values with spin–orbit coupling rest on a further run, with no atom moved and the spins started along c. All the others leave it out. In our tests on six compounds, our DFT code and VASP differed by 0.01 eV per atom on average in the coupling's effect on the formation energy.", "The hull is built from a list of measured and predicted phases of these elements, in the same method. Most of those were relaxed by a learned potential and then loosely by DFT, which in a few left the potential's cell as it was.", "In our tests the cohesive energies of 22 transition metals missed by 0.4 eV per atom on average, and a compound carries its elements' errors in proportion.", "A label such as O1 counts that element's sites, in the structure's order.", "The formation energy is relative to fcc Pt, bcc V and O₂ molecules.", "Our list of phases has no other structure of this formula, so none was compared.", "Its gap is called direct or indirect in the zone of the magnetic cell, which is twice as large as the crystal's primitive cell and folds its bands.", "r²SCAN can choose the wrong magnetic order, or give one to a crystal that really has none."], "caution": "Some of these results are doubtful; see the notes after them.", "values": {"formation_energy_eV_per_atom": -1.654, "energy_above_hull_meV_per_atom": 37, "cohesive_energy_eV_per_atom": 5.27, "band_gap_eV": 0.7, "gap_is_direct": false, "least_direct_gap_eV": 0.8, "density_g_per_cm3": 8.3, "volume_Å3_per_atom": 10.34, "magnetic_order": "antiferromagnetic", "kind_of_order_is_decided_in_this_method": true, "net_moment_μB_per_formula_unit": 0.0, "formation_energy_with_spin_orbit_eV_per_atom": -1.668, "band_gap_with_spin_orbit_eV": 0.68, "dimensions_of_bonding": 3, "is_polar": true, "nearest_neighbours_Å": {"V–O": 1.92, "Pt–O": 1.98}, "neighbours": {"Pt": "6 O (2 at 1.98 and 4 at 2.00 Å) [PtO₆ octahedron, angles 74 to 104°]", "V": "6 O (2 at 1.92, 2 at 1.93 and 2 at 1.94 Å) [VO₆ octahedron, angles 78 to 101°]", "O1": "2 V at 1.93 and 1.94 Å and 1 Pt at 2.00 Å", "O2": "1 V at 1.92 Å and 2 Pt at 1.98 and 2.00 Å"}, "shortest_distances_of_other_pairs_Å": {"Pt–V": 3.04, "Pt–Pt": 3.53, "V–V": 3.53}, "lowest_mixture_of_other_formulas": [{"formula": "V2O5", "space_group": "P4/n", "share_of_atoms": 0.583, "formation_energy_eV_per_atom": -2.478, "structure_is_from": "our own calculations"}, {"formula": "Pt3O4", "space_group": "Pm-3n", "share_of_atoms": 0.292, "formation_energy_eV_per_atom": -0.575, "structure_is_from": "the Materials Project"}, {"formula": "PtO2", "space_group": "Pnnm", "share_of_atoms": 0.125, "formation_energy_eV_per_atom": -0.625, "structure_is_from": "the Materials Project"}], "energy_above_that_mixture_meV_per_atom": 37}, "structure": {"cell": {"a": 6.37, "c": 6.118}, "sites": [["Pt", "4a", 0, 0, 0], ["V", "4a", 0, 0, 0.4966], ["O", "8b", 0, 0.3026, 0.5043], ["O", "8b", 0, 0.3102, 0.9894]], "relaxed_in": "r²SCAN", "before_relaxation": {"source": "a calculated one from the Open Quantum Materials Database", "space_group": "I4_1md", "cell": {"a": 6.403, "c": 6.186}, "sites": [["Pt", "4a", 0, 0, 0], ["V", "4a", 0, 0, 0.4959], ["O", "8b", 0, 0.3027, 0.5035], ["O", "8b", 0, 0.3097, 0.9902]]}}, "notes_on_the_results": {"notes": ["Through its 6 O, Pt shares edges with 2 V, and corners with 4 Pt (Pt–O–Pt 125°) and 4 V. Through its 6 O, V shares edges with 2 Pt, and corners with 4 Pt and 4 V (V–O–V 132°).", "The V₂O₅ in the mixture lies 12 meV per atom below a measured form, which is in space group Pmmn (COD 2020756).", "The relaxed crystal is itself among the listed phases, one from OQMD.", "Without a U, the gap in r²SCAN of a compound with moments on an open d shell can be several times too narrow."]}, "run_times": {"relaxation_and_ground_state": ["The learned potential PET-OMat, first guess at the structure, which DFT may not use (12 atoms): 6 s on 4 vCPUs (AMD EPYC).", "Our DFT code, r²SCAN single point, 7 runs (12 atoms): from 9 s (192 k-points, light settings) to 24 s (360 k-points, spin-polarised) on 4 vCPUs (AMD EPYC), summing to 1.7 min.", "Our DFT code, r²SCAN single point, 5 runs (24 atoms, spin-polarised): from 14 s (96 k-points, light settings) to 37 s (180 k-points) on 16 vCPUs (AMD EPYC), summing to 1.8 min.", "Our DFT code, r²SCAN relaxation (12 atoms, 192 k-points, spin-polarised, 6 steps): 10 s on 16 vCPUs (AMD EPYC).", "Our DFT code, r²SCAN single point with band energies, 4 runs (24 atoms, spin-polarised): from 13 s (50 k-points, bands at 15 k-points) to 62 s (180 k-points, bands at 146 k-points) on 16 vCPUs (AMD EPYC), summing to 2.2 min.", "Our DFT code, r²SCAN+SOC single point with band energies (24 atoms, 50 k-points, bands at 15 k-points): 2.0 min on 16 vCPUs (AMD EPYC).", "Together these used 1.8 vCPU-hours."]}}